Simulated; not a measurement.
{"formula": "Mn3Sn2Ge", "space_group": "P6/mmm", "property": "surface energy and work function", "of": {"face": "(1 0 -1 1)", "termination": "half a plane of Mn, with Sn at 1.07 Å beneath it as cut"}, "method": {"name": "r²SCAN on a slab", "program": "dft", "known_error": "In our r²SCAN tests on four faces of Fe and Ni, work functions were 0.25 to 1.0 eV too low, and Fe's mean surface energy matched measurement; other magnets' are untested."}, "notes": ["The slab was started in the crystal's magnetic order, and no other was tried at the face.", "The surface stress is rough: in our test on one face of a metal, it went from 0.8 to 1.9 N/m with the mesh and the thickness.", "The moments are sizes, for each element's outermost atoms, however deep those lie. Each is within a sphere whose radius is about 0.4 of its atom's shortest bond, so a change in that bond at the face changes the value by that alone.", "The cut leaves half of one plane on each side, and a face that ends in a whole plane can have very different values.", "The cut breaks 17.9 Mn–Sn (2.75 Å), 6.0 Mn–Ge (2.60 Å), 6.0 Mn–Mn (2.60 Å) and 3.0 Sn–Sn (3.00 Å) bonds per nm², for the two new faces together.", "The slab is bare and stoichiometric. A learned potential (PET-OMat) chose its cut and starting positions, from which r²SCAN relaxed it. A reconstruction may have been missed, and no other thickness was tried.", "The values leave out spin–orbit coupling.", "The remaining notes are on the crystal's structure and ground state.", "r²SCAN puts grey tin, the reference for Sn, about 0.1 eV per atom too far below white tin, the metal (against the real difference in Mehl et al., arXiv:2010.07168). So a metal's formation energy can be about 0.1 eV too high for each Sn atom, as our fit to measured intermetallics also finds, with a wide scatter. That changes its energy above the hull only where elemental Sn is a competing phase.", "r²SCAN can give a metal moments that are too large, or that the real one lacks, and can choose the wrong order."], "values": {"surface_energy_J_per_m2": 1.19, "work_function_eV": 4.22, "tensile_surface_stress_averaged_over_directions_N_per_m": 0.0, "outer_atoms_move_out_from_slab_middle_A": {"Mn": -0.04}, "moment_within_spheres_of_topmost_atoms_μB": {"Mn": 3.91}, "their_moment_within_spheres_in_the_crystal_μB": {"Mn": 2.76}}, "structure": {"cell": {"a": 5.199, "c": 4.619}, "sites": [["Mn", "3f", 0.5, 0, 0], ["Sn", "2d", "1/3", "2/3", 0.5], ["Ge", "1a", 0, 0, 0]], "relaxed_in": "r²SCAN", "starting_structure": "a calculated one from the Open Quantum Materials Database", "slab": {"atoms": 48, "thickness_A": 12.9, "surface_cell": {"a": 5.2, "b": 12.9, "gamma": 90.0}}}, "ground_state": {"method": "r²SCAN", "program": "dft", "energy_above_hull_meV_per_atom": 91, "magnetic_order": "ferromagnetic"}, "notes_on_the_results": {"notes": ["Another cut of this face gives 1.16 J/m², as the mean of its two sides."]}, "run_times": {"this_property": ["The learned potential PET-OMat, first guess at the structure, which DFT may not use (6 atoms): 16 s on 4 vCPUs (Intel Xeon).", "The learned potential PET-OMat, screening and relaxations of candidate slabs, 3 runs (at most 96 atoms): from 41 s (1 face) to 3.2 min (12 faces) on 16 vCPUs (AMD EPYC), summing to 4.7 min.", "r²SCAN relaxation in a fixed cell (18 atoms, 49 k-points, spin-polarised, cell with vacuum, 4 steps): 83 s on 4 vCPUs (Intel Xeon Platinum 8259CL).", "r²SCAN relaxation in a fixed cell (36 atoms, 28 k-points, spin-polarised, cell with vacuum, 6 steps): 80 s on 16 vCPUs (AMD EPYC).", "r²SCAN single point, 2 runs (spin-polarised): 15 s (6 atoms, 1,815 k-points) and 74 s (18 atoms, 121 k-points, cell with vacuum) on 4 vCPUs (AMD EPYC).", "r²SCAN single point (36 atoms, 66 k-points, spin-polarised, cell with vacuum): 6 s on one H100 GPU.", "r²SCAN single point (12 atoms, 990 k-points, spin-polarised): 85 s on 16 vCPUs (AMD EPYC).", "r²SCAN relaxation in a fixed cell, 3 runs (spin-polarised, cell with vacuum, 5 steps): from 36 s (18 atoms, 56 k-points) to 2.1 min (48 atoms, 21 k-points) on 16 vCPUs (AMD EPYC), summing to 3.7 min.", "r²SCAN single point, 5 runs (spin-polarised): from 71 s (12 atoms, 1,155 k-points) to 2.7 min (48 atoms, 55 k-points, cell with vacuum) on 16 vCPUs, summing to 10 min.", "r²SCAN single point (6 atoms, 1,980 k-points, spin-polarised): 3.6 min on 4 vCPUs (Intel Xeon).", "Together these used 6.1 vCPU-hours and 6 s of an H100.", "These runs were for 5 cuts of its faces together."]}}